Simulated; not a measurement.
{"formula": "TiTe", "space_group": "Pnma", "property": "Bader charges", "method": {"name": "r²SCAN, with Bader's analysis of the density", "program": "our DFT code", "known_error": "In our tests on over 100 crystals, our DFT code's and VASP's mean charges of an element differed by 0.01 e in the median, and by about 0.3 e at most, in perchlorates, where our DFT code's match a calculation with all the electrons."}, "notes": ["A Bader charge is not an oxidation state: in a salt it's usually smaller, and in an alloy it also counts how the atoms share the space.", "Our own script averages the atoms' charges, and gives any maximum of the density on a bond between two like atoms of a non-metal or metalloid to those atoms.", "Electrons between the atoms, as in an electride, count as an atom's unless the density has a maximum there.", "The values leave out spin–orbit coupling.", "The remaining notes are on the crystal's structure and ground state.", "r²SCAN can give a metal moments that are too large, or that the real one lacks, and can choose the wrong order."], "structure": {"cell": {"a": 6.81, "b": 3.855, "c": 6.85}, "sites": [["Ti", "4c", 0.0069, 0.25, 0.2], ["Te", "4c", 0.2167, 0.25, 0.581]], "relaxed_in": "r²SCAN", "starting_structure": "a calculated one from the Open Quantum Materials Database"}, "values": {"mean_charges_e": {"Ti": 1.23, "Te": -1.23}, "mean_basin_volumes_Å3": {"Ti": 12.6, "Te": 32.3}}, "ground_state": {"method": "r²SCAN", "program": "our DFT code", "energy_above_hull_meV_per_atom": 42, "magnetic_order": "antiferromagnetic"}, "run_times": {"this_property": ["Our DFT code, r²SCAN single point with Bader charges (8 atoms, 512 k-points, spin-polarised): 2.0 min on 16 vCPUs (Intel Xeon)."]}}